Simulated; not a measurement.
{"formula": "K3In3SnBr8", "space_group": "R-3m", "property": "relaxed structure and formation energy", "method": {"name": "r²SCAN+rVV10", "program": "dft"}, "notes": ["A learned potential took the relaxation's first steps, and DFT finished it. No distortion of lower symmetry was looked for, except any that an order of spins or orbitals brings, so the crystal may be unstable against one.", "The values with spin–orbit coupling rest on a further run, with no atom moved. All the others leave it out.", "The hull is built from a list of measured and predicted phases of these elements, in the same method. Most of those were relaxed by a learned potential and then loosely by DFT, which in a few left the potential's cell as it was.", "A label such as Br1 counts that element's sites, in the structure's order.", "The formation energy is relative to bcc K, fcc In, grey Sn and solid Br₂.", "Our list of phases has no other structure of this formula, so none was compared.", "The gap of a halide in r²SCAN+rVV10 is typically 25 to 35% too narrow, by our tests."], "values": {"formation_energy_eV_per_atom": -1.205, "energy_above_hull_meV_per_atom": 80, "cohesive_energy_eV_per_atom": 2.94, "band_gap_eV": 2.77, "gap_is_direct": false, "least_direct_gap_eV": 2.85, "density_g_per_cm3": 3.62, "volume_Å3_per_atom": 37.3, "magnetic_order": "none", "formation_energy_with_spin_orbit_eV_per_atom": -1.197, "band_gap_with_spin_orbit_eV": 2.73, "least_direct_gap_with_spin_orbit_eV": 2.81, "dimensions_of_bonding": 3, "is_polar": false, "nearest_neighbours_Å": {"Sn–Br": 3.0, "K–Br": 3.24, "In–Br": 3.3}, "neighbours": {"K": "6 Br (2 at 3.24 and 4 at 3.26 Å) [KBr₆ octahedron, angles 80 to 100°]", "In": "6 Br at 3.30 Å [InBr₆ octahedron, angles 81 to 99°]", "Sn": "6 Br at 3.00 Å [SnBr₆ octahedron]", "Br1": "3 K at 3.24 Å and 3 In at 3.30 Å", "Br2": "1 Sn at 3.00 Å, 2 K at 3.26 Å and 2 In at 3.30 Å"}, "lowest_mixture_of_other_formulas": [{"formula": "KInBr3", "space_group": "P-3", "share_of_atoms": 0.667, "formation_energy_eV_per_atom": -1.383, "structure_is_from": "the Materials Project"}, {"formula": "InBr", "space_group": "Cmcm", "share_of_atoms": 0.133, "formation_energy_eV_per_atom": -0.741, "structure_is_from": "the Materials Project"}, {"formula": "KBr", "space_group": "Fm-3m", "share_of_atoms": 0.133, "formation_energy_eV_per_atom": -1.979, "structure_is_from": "the Materials Project"}, {"formula": "Sn", "share_of_atoms": 0.067}], "energy_above_that_mixture_meV_per_atom": 80}, "structure": {"cell": {"a": 9.2, "c": 22.898}, "sites": [["K", "9d", 0.5, 0, 0.5], ["In", "9e", 0.5, 0, 0], ["Sn", "3a", 0, 0, 0], ["Br", "6c", 0, 0, 0.2479], ["Br", "18h", 0.1519, 0.8481, 0.0777]], "relaxed_in": "r²SCAN+rVV10", "before_relaxation": {"source": "a calculated one from the Alexandria database", "space_group": "R-3m", "cell": {"a": 9.466, "c": 23.163}, "sites": [["K", "9d", 0.5, 0, 0.5], ["In", "9e", 0.5, 0, 0], ["Sn", "3a", 0, 0, 0], ["Br", "6c", 0, 0, 0.2485], ["Br", "18h", 0.1492, 0.8508, 0.076]]}}, "notes_on_the_results": {"notes": ["Through its 6 Br, In shares edges with 4 In and 2 Sn. Through its 6 Br, Sn shares edges with 6 In. That count leaves out K.", "No moments survive from a start with parallel spins.", "The band gap is indirect, from the zone-boundary point k = (0.5, 0, 0.5) to the zone-boundary point k = (0, 0, 1.5). The least direct gap lies at the zone-boundary point k = (0, 0, 1.5). Here k is in the reciprocal axes of the conventional cell."], "on_the_method": {"known_error": "On compounds with a large volume per atom in our tests, it missed measured formation enthalpies by 0.06 eV per atom and volumes by 1.7% on average. Its competing phases and elements may have used any of our builds. Put on one zero, their energies agreed within 0.13 meV per atom in nine of ten, but about one magnetic run in fifty ended in another state."}}, "run_times": {"relaxation_and_ground_state": ["The learned potential PET-MAD, first guess at the structure, which DFT may not use (15 atoms): 11 s on 4 vCPUs (AMD EPYC).", "r²SCAN+rVV10 single point, 2 runs (15 atoms, 16 k-points): 13 s and 18 s (spin-polarised) on 4 vCPUs (Intel Xeon).", "r²SCAN+rVV10 relaxation (15 atoms, 16 k-points, 5 steps): 30 s on 4 vCPUs (Intel Xeon).", "r²SCAN+rVV10 relaxation (15 atoms, 4×4×4 k-mesh, 2 steps): 11 s on 16 vCPUs (Intel Xeon).", "r²SCAN+rVV10 single point with band energies, 2 runs (15 atoms, 16 k-points): 9 s (bands at 30 k-points) and 13 s (bands at 24 k-points) on 16 vCPUs (Intel Xeon).", "r²SCAN+rVV10+SOC single point with band energies (15 atoms, 16 k-points, bands at 9 k-points): 13 s on 16 vCPUs (Intel Xeon).", "Together these used 17 vCPU-minutes."]}}